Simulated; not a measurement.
{"formula": "MnTe6O13", "space_group": "R-3", "property": "Bader charges", "method": {"name": "r²SCAN+U (U = 1.7 eV on Mn), with Bader's analysis of the density", "program": "our DFT code", "known_error": "In our tests on over 100 crystals, our DFT code's and VASP's mean charges of an element differed by 0.01 e in the median, and by about 0.3 e at most, in perchlorates, where our DFT code's match a calculation with all the electrons."}, "notes": ["A Bader charge is not an oxidation state: in a salt it's usually smaller, and in an alloy it also counts how the atoms share the space.", "Our own script averages the atoms' charges, and gives any maximum of the density on a bond between two like atoms of a non-metal or metalloid to those atoms.", "The values leave out spin–orbit coupling.", "The remaining notes are on the crystal's structure and ground state.", "In our tests on oxides of divalent Mn or Ni, the gap in r²SCAN with a U was mostly too narrow, by up to 1.8 eV.", "r²SCAN+U can choose the wrong magnetic order, or give one to a crystal that really has none."], "structure": {"cell": {"a": 10.28, "c": 19.419}, "sites": [["Mn", "6c", 0, 0, 0.2435], ["Te", "18f", 0.0604, 0.231, 0.9083], ["Te", "18f", 0.0839, 0.2372, 0.4032], ["O", "6c", 0, 0, 0.4098], ["O", "18f", -0.0006, 0.7481, 0.4461], ["O", "18f", 0.0492, 0.1962, 0.8141], ["O", "18f", 0.0537, 0.1816, 0.0711], ["O", "18f", 0.0884, 0.8819, 0.3077]], "relaxed_in": "r²SCAN+U (U = 1.7 eV on Mn)", "starting_structure": "a measured one from the Crystallography Open Database"}, "values": {"mean_charges_e": {"Mn": 1.61, "Te": 2.42, "O": -1.24}, "mean_basin_volumes_Å3": {"Mn": 10.0, "Te": 17.0, "O": 14.2}}, "ground_state": {"method": "r²SCAN+U", "program": "our DFT code", "energy_above_hull_meV_per_atom": 0, "magnetic_order": "antiferromagnetic"}, "run_times": {"this_property": ["Our DFT code, r²SCAN+U single point with Bader charges (40 atoms, 81 k-points, spin-polarised): 97 s on 16 vCPUs (AMD EPYC)."]}}